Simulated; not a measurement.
{"formula": "PbGaF5", "space_group": "C2/c", "property": "effective masses", "method": {"name": "r²SCAN without spin–orbit coupling or phonons, as the bare bands' conductivity masses, averaged over each edge's carriers at 300 K", "program": "The DFT code and BoltzTraP2 26.3.1"}, "notes": ["A carrier's mass is the harmonic mean over directions.", "The distance to the next band is the least at one k-point, among the states within 0.1 eV of the edge.", "Spin–orbit coupling on its heavy atoms can change the masses markedly.", "Coordinates of k are in the reciprocal axes of the conventional cell.", "The remaining notes are on the crystal's structure and ground state.", "Without spin–orbit coupling, the gap in r²SCAN of a halide of Tl or Pb is typically about 10% too narrow.", "With spin–orbit coupling a gap in r²SCAN is usually too narrow, so it needn't be nearer the real one than the gap without."], "caution": "Some of these results are doubtful; see the notes after them.", "structure": {"cell": {"a": 8.624, "b": 6.768, "c": 7.726, "beta": 109.41}, "sites": [["Pb", "4e", 0, 0.4661, 0.25], ["Ga", "4a", 0, 0, 0], ["F", "4e", 0, 0.0567, 0.25], ["F", "8f", -0.0427, 0.2737, 0.9457], ["F", "8f", 0.2216, -0.0515, 0.5766]], "relaxed_in": "r²SCAN", "starting_structure": "a calculated one from the Alexandria database"}, "values": {"electron_mass_mₑ": 0.7, "electron_masses_by_direction_mₑ": {"at 9° from [101]": 0.66, "along b": 0.68, "at 15° from [10−1]": 0.78}, "electron_density_of_states_mass_mₑ": 1.1, "effective_density_of_conduction_states_at_300_K_per_cm3": 2.9e+19, "conduction_bottom_at": "zone-boundary point k = (0.5, 0.5, 0)", "distance_to_the_next_conduction_band_eV": 0.52, "hole_mass_mₑ": 4.4, "hole_masses_by_direction_mₑ": {"at 5° from [101]": 3.0, "along b": 5.4, "at 11° from [10−1]": 5.6}, "hole_density_of_states_mass_mₑ": 7.0, "effective_density_of_valence_states_at_300_K_per_cm3": 4.6e+20, "valence_top_at": "near k = (0.58, 0, −0.27)", "distance_to_the_next_valence_band_eV": 0.14}, "ground_state": {"method": "r²SCAN", "program": "dft", "energy_above_hull_meV_per_atom": 37, "magnetic_order": "none"}, "notes_on_the_results": {"notes": ["The remaining notes are on the crystal's structure and ground state.", "The crystal's relaxation moved far from the starting structure.", "The crystal lies 37 meV per atom above another structure of this formula, one built by analogy with a form of BaGaF₅, in space group P2_12_12_1."], "on_the_method": {"known_error": "We have no test on bands as narrow as its holes', whose masses depend strongly on the functional, and whose real carriers often hop as small polarons."}}, "run_times": {"this_property": ["r²SCAN single point with band energies, 5 runs (14 atoms, 48 k-points): from 7 s (bands at 72 k-points) to 24 s (bands at 320 k-points) on 16 vCPUs, summing to 61 s.", "r²SCAN single point with band energies (14 atoms, 48 k-points, bands at 1 k-point): 8 s on 4 vCPUs (Intel Xeon).", "BoltzTraP2, band interpolation and Boltzmann transport (14 atoms, 3 bands, 585 irreducible k-points): 6 s on 4 vCPUs (AMD EPYC).", "Together these used 17 vCPU-minutes."]}}